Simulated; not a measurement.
{"formula": "Fe2V2O7", "space_group": "C2/m", "property": "magnetic ground state among collinear orders", "method": {"name": "r²SCAN+U (U = 2.5 eV on Fe and 1 eV on V)", "program": "dft", "known_error": "On oxides and halides with a U in our tests, it told rightly whether a magnet has a net moment or is an antiferromagnet in 158 of 184, missed measured ordered moments by 0.3 μB on average, and gave an order to 10 of 11 that really have none. Its competing phases and elements may have used one too. Put on one zero, their energies agreed within 0.13 meV per atom in nine of ten, but about one magnetic run in fifty ended in another state."}, "notes": ["The moments are spins alone, and a site's is that within a sphere whose radius is about 0.4 of its atom's shortest bond.", "A label such as O2 counts that element's sites, in the structure's order.", "In our tests on oxides, the gap in r²SCAN with a U missed measured ones by 0.5 eV on average, and was about as often too wide as too narrow."], "caution": "Some of these results are doubtful; see the notes after them.", "values": {"magnetic_order": "antiferromagnetic", "kind_of_order_is_decided_in_this_method": true, "net_moment_μB_per_formula_unit": 0.0, "site_moments_μB": {"Fe": [3.45, -3.45], "V": [0.06, -0.06], "O2": [0.03, -0.03]}, "list_of_orders": [{"order": "the ground state's order (spins opposed in none of the Fe–Fe pairs at 3.31 Å, none at 3.38 Å and all at 4.92 Å)", "energy_meV_per_magnetic_atom": -1.5}, {"order": "parallel spins", "energy_meV_per_magnetic_atom": 0}, {"order": "spins opposed in all of the Fe–Fe pairs at 3.31 Å, none at 3.38 Å and all at 4.92 Å", "energy_meV_per_magnetic_atom": 0.0}, {"order": "spins opposed in all of the Fe–Fe pairs at 3.31 Å, none at 3.38 Å and none at 4.92 Å", "energy_meV_per_magnetic_atom": 0.6}]}, "structure": {"cell": {"a": 6.408, "b": 8.749, "c": 4.922, "beta": 101.19}, "sites": [["Fe", "4g", 0, 0.3108, 0], ["V", "4i", 0.247, 0, 0.3979], ["O", "2c", 0, 0, 0.5], ["O", "4i", 0.4163, 0, 0.7199], ["O", "8j", 0.2367, 0.1638, 0.2062]], "relaxed_in": "r²SCAN+U (U = 2.5 eV on Fe and 1 eV on V)", "starting_structure": "a calculated one from the Open Quantum Materials Database"}, "ground_state": {"method": "r²SCAN+U", "program": "dft", "energy_above_hull_meV_per_atom": 33}, "notes_on_the_results": {"notes": ["By their coarse meshes of k-points, the list's energies can be several meV off.", "Spins are parallel out to 3.38 Å, and opposed in all of the Fe–Fe pairs at 4.92 Å and in 2/7 at 5.43 Å. The spins form alternating (001) layers, 4.8 Å apart.", "This is the lowest state found from 14 collinear starts. The list's distances and energies, per Fe, are from rougher runs with fewer k-points, on the structure relaxed from parallel spins. With the full k-points, and relaxed only where that promised a gain, this state lies 1.5 meV per Fe below parallel spins. Relaxing this order promised next to no gain, so its structure is the one to which the parallel start relaxed. The list leaves out further states, from +2.5 up.", "The electrons with a U may settle in several states, and this is the lowest that a search found in this cell."]}}